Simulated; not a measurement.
{"formula": "HfV2", "space_group": "I4/mmm", "property": "plasma frequency and Fermi velocity", "method": {"name": "r²SCAN", "program": "The DFT code and BoltzTraP2 26.3.1", "known_error": "In our tests on 28 metals, its plasma frequencies missed the measured ones by 13% in the median and were mostly too high, most of all in the magnets Fe and FeSn, at 1.7 and 2.6 times the measured."}, "notes": ["BoltzTraP2 interpolated the bands from 822 irreducible k-points. The sums over the Fermi surface are at 300 K, without spin–orbit coupling, averaged over magnetic domains. The plasma frequency is Drude's, unscreened. All electrons are taken to have one mean free path λ, which isn't calculated. Correlations that make electrons heavier are left out.", "These are the figures of the magnetic order that is given, and can change much with that order.", "The remaining notes are on the crystal's structure and ground state.", "r²SCAN can give a metal moments that are too large, or that the real one lacks, and can choose the wrong order.", "r²SCAN's large moments on V made several metals' volumes over 5% too large in our tests."], "caution": "The crystal's structure or ground state is in some doubt; see the notes after the results.", "values": {"plasma_frequency_eV": 3.52, "rms_fermi_velocity_1e5_m_per_s": 3.0, "resistivity_times_mean_free_path_1e-16_ohm_m2": 13.1, "lowest_plasma_frequency_eV": 3.24, "highest_plasma_frequency_eV": 3.66, "resistivity_times_mean_free_path_along_best_axis_1e-16_ohm_m2": 12.0, "resistivity_times_mean_free_path_along_worst_axis_1e-16_ohm_m2": 16.0}, "structure": {"cell": {"a": 3.239, "c": 9.898}, "sites": [["Hf", "2a", 0, 0, 0], ["V", "4e", 0, 0, 0.325]], "relaxed_in": "r²SCAN", "starting_structure": "a calculated one from the Alexandria database"}, "ground_state": {"method": "r²SCAN", "program": "dft", "energy_above_hull_meV_per_atom": 7, "magnetic_order": "antiferromagnetic"}, "notes_on_the_results": {"notes": ["The plasma frequency is 3.66 eV in the ab plane and 3.24 along c, with a root mean square of 3.52. On their own k-mesh, these sums have 0.91 states per eV and atom at the Fermi level.", "The resistivity times λ is 12.0 × 10⁻¹⁶ Ω m² in the ab plane and 16.0 along c, with a harmonic mean of 13.1.", "The remaining notes are on the crystal's structure and ground state.", "In its magnetic order, a distortion strains the crystal by up to 1.6%, which is averaged out in the structure that is given."]}, "run_times": {"this_property": ["r²SCAN single point with band energies, 5 runs (6 atoms, 900 k-points, spin-polarised): from 16 s (bands at 822 k-points) to 38 s (bands at 320 k-points) on 16 vCPUs, summing to 2.4 min.", "BoltzTraP2, band interpolation and Boltzmann transport, 3 runs (6 atoms, 16 bands): from 8 s (125 irreducible k-points) to 12 s (822 irreducible k-points) on 4 vCPUs (AMD EPYC), summing to 29 s.", "Together these used 40 vCPU-minutes."]}}